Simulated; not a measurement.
{"formula": "AgInS2", "space_group": "R-3m", "property": "point defect", "of": {"defect": "N on S's site"}, "method": {"name": "r²SCAN supercell at one k-point, searched from several starting structures in PBEsol, corrected for its size, and set against HSE06's band edges", "program": "VASP 6.6.1, with our DFT code for the band edges and the permittivity, and pydefect 0.10.1 for the correction", "known_error": "Twenty-four acceptors' levels were 0.26 eV from measured ones on average, and mostly too deep; formation energies were 0.5 eV off for Schottky and Frenkel pairs, nearly all in halides, and a like calculation of neutral oxygen vacancies was 0.8 eV off."}, "notes": ["N₂ is taken as no richer than at 1000 K and 1 bar, and all else is at 0 K.", "Only the nearest neighbours are listed, so longer bonds may be left out.", "The remaining notes are on the crystal's structure and ground state.", "The measured crystal that matches it was made under high pressure, and may be only metastable at normal pressure.", "A real form can lie above another if it is made at high pressure or temperature. DFT can also misrank two forms, as r²SCAN puts rutile above anatase, and hcp Co above bcc.", "r²SCAN puts Cu's and Ag's filled d levels too high, so such a compound's gap is typically 0.6 to 1.1 eV too narrow, and can close."], "structure": {"cell": {"a": 3.787, "c": 19.266}, "sites": [["Ag", "3a", 0, 0, 0], ["In", "3b", 0, 0, 0.5], ["S", "6c", 0, 0, 0.2442]], "relaxed_in": "r²SCAN", "starting_structure": "a calculated one from the Materials Project"}, "values": {"host_band_gap_eV": 0.91, "stable_charges": [0, -1], "transition_levels": [{"charges": "0/-1", "above_valence_band_eV": 0.02, "below_conduction_band_eV": 0.89, "kind": "shallow acceptor"}], "formation_energy_with_fermi_level_at_valence_band_top_eV": {"+1": 4.09, "0": 4.02, "-1": 4.04}, "formation_energy_with_fermi_level_in_mid_gap_eV": 3.58, "growth_for_these_energies": {"favours_the_defect": "most", "chemical_potentials_from_elements_at_0_K_eV": {"N": -1.03, "S": -0.38}, "in_equilibrium_with": ["the phases into which the crystal would decompose, in its place", "elemental Ag", "N₂ gas at 1000 K and 1 bar", "solid AgIn₅S₈ from the Materials Project"]}}, "ground_state": {"method": "r²SCAN", "program": "our DFT code", "energy_above_hull_meV_per_atom": 44, "magnetic_order": "none"}, "notes_on_the_results": {"notes": ["Charges from +1 to −1 were calculated, in a supercell of 48 atoms whose images lie 10.2 Å apart. There, at one mean-value k-point, away from Γ, VASP relaxed seven defect structures with PBEsol, and then, with r²SCAN, the best at each charge that the defect held. A relaxation stops, often at its first step in the second functional, once it is predicted to gain under 4 meV more in the first or 8 meV in the second, and that gain is counted. One that runs out of steps may have up to 50 meV left. The size correction (after Kumagai and Oba) uses a static permittivity of 17 to 28 by axis. Across a direct gap of only 0.43 eV that permittivity may be too large, and so the correction too small.", "Aligned by the mean electrostatic potential, HSE06's valence-band top lies 0.45 eV below r²SCAN's, and its conduction-band bottom 0.07 eV above r²SCAN's, whose gap is 0.39 eV with the supercell's settings. Unless it is said below, a deep level stays put while those edges move, so its depth changes by that edge's shift.", "The level (0/−1) is shallow: no deeper state of its hole was found by a search that began in PBEsol, and a hydrogen-like model with a calculated band mass of 0.9 free-electron masses binds it by roughly 0.021 eV. No positive state was found to be stable in the gap (though the crossing (+1/−1) lies only 0.03 eV inside the valence band).", "At a charge of −1, it has 1 Ag at 2.15 Å and 3 In at 2.17 to 2.20 Å, where S had 3 In at 2.65 Å and 3 Ag at 2.78 Å (of which 2 Ag are now 3.30 to 3.45 Å away), and lies 0.6 Å off the site, and one Ag atom has moved 1.5 Å towards the defect's site.", "At a charge of +1 it or the atoms near it can rearrange, but the best such structure that was found misses being stable by 0.07 eV where it comes nearest: it has 1 S at 1.85 Å and 3 In at 2.19 to 2.39 Å, where S had 3 In at 2.65 Å and 3 Ag at 2.78 Å (of which 3 Ag are now 3.52 to 4.05 Å away), and lies 1.4 Å off the site.", "These energies put the crystal 13 meV per atom above its competing phases of other formulas, which is within the functional's error, so it is taken as level with them, which narrows the chemical potentials' range or fixes them.", "The remaining notes are on the crystal's structure and ground state.", "The crystal lies 44 meV per atom above another structure of this formula, a measured one (COD 1509402) in space group I-42d."]}, "run_times": {"this_property": ["Our DFT code, r²SCAN single point (4 atoms, 108 k-points): 2 s on 4 vCPUs (AMD EPYC).", "Our DFT code, HSE06 single point with band energies (4 atoms, 196 k-points, bands at 2 k-points): 20 s on 16 vCPUs (AMD EPYC).", "Our DFT code, HSE06 single point (4 atoms, 196 k-points): 10 s on 16 vCPUs (AMD EPYC).", "Our DFT code, r²SCAN single point with band energies (4 atoms, 256 k-points, bands at 4 k-points): 3 s on 4 vCPUs (AMD EPYC).", "Our DFT code, r²SCAN DFPT Γ-point phonons, permittivity and Born charges with their ground state (4 atoms, 500 k-points, 2,916-point k-mesh for the density and further k-points of its own for the field's response): 32 s on 16 vCPUs (AMD EPYC).", "pydefect, finite-size charge corrections, 6 runs: 2 s each on 4 vCPUs, summing to 12 s.", "Its runs, timed or not, include those on the perfect crystal, and any on an element, but not those behind its hull of competing phases."]}}